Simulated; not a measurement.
{"formula": "LaCu3Ti4O12", "space_group": "Im-3", "property": "Bader charges", "method": {"name": "r²SCAN+U (U = 3 eV on Cu and 1.4 eV on Ti), with Bader's analysis of the density", "program": "our DFT code", "known_error": "In our tests on over 100 crystals, our DFT code's and VASP's mean charges of an element differed by 0.01 e in the median, and by about 0.3 e at most, in perchlorates, where our DFT code's match a calculation with all the electrons."}, "notes": ["A Bader charge is not an oxidation state: in a salt it's usually smaller, and in an alloy it also counts how the atoms share the space.", "Our own script averages the atoms' charges, and gives any maximum of the density on a bond between two like atoms of a non-metal or metalloid to those atoms.", "Electrons between the atoms, as in an electride, count as an atom's unless the density has a maximum there.", "The remaining notes are on the crystal's structure and ground state.", "r²SCAN+U can choose the wrong magnetic order, or give one to a crystal that really has none."], "caution": "The crystal's structure or ground state is in some doubt; see the notes after the results.", "structure": {"cell": {"a": 7.476}, "sites": [["La", "2a", 0, 0, 0], ["Cu", "6b", 0, 0.5, 0.5], ["Ti", "8c", 0.25, 0.25, 0.25], ["O", "24g", 0, 0.1809, 0.2987]], "relaxed_in": "r²SCAN+U (U = 3 eV on Cu and 1.4 eV on Ti)", "starting_structure": "a calculated one from the Alexandria database"}, "values": {"mean_charges_e": {"La": 2.11, "Cu": 1.1, "Ti": 2.37, "O": -1.24}, "mean_basin_volumes_Å3": {"La": 15.6, "Cu": 10.2, "Ti": 6.8, "O": 11.3}}, "ground_state": {"method": "r²SCAN+U", "program": "our DFT code", "energy_above_hull_meV_per_atom": 28, "magnetic_order": "ferromagnetic", "kind_of_order_is_decided_in_this_method": false}, "notes_on_the_results": {"notes": ["The remaining notes are on the crystal's structure and ground state.", "The magnetic order is undecided, since the lowest states are too close to rank with confidence.", "The ground state's Fermi level lies about 0.3 eV above a gap of about 1.3 eV, with 1 electron between them for every 20 atoms.", "The crystal comes out as a metal with its U, which suits insulators: a U favours moments, and an order of charges or orbitals that would open a gap can be missed."]}, "run_times": {"this_property": ["Our DFT code, r²SCAN+U single point with Bader charges (20 atoms, 8×8×8 k-mesh, spin-polarised): 31 s on 16 vCPUs (Intel Xeon)."]}}